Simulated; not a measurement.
{"formula": "Ti3Ni2Al3", "space_group": "P-62m", "property": "relaxed structure and formation energy", "method": {"name": "r²SCAN", "program": "dft", "known_error": "On alloys and other crystals with few anions or none in our tests, it missed measured formation enthalpies by 0.05 eV per atom and volumes by 1.5% on average. Its competing phases and elements may have used any of our builds. Put on one zero, their energies agreed within 0.13 meV per atom in nine of ten, but about one magnetic run in fifty ended in another state."}, "notes": ["A learned potential took the relaxation's first steps, and DFT finished it. No distortion of lower symmetry was looked for, except any that an order of spins or orbitals brings, so the crystal may be unstable against one.", "The hull is built from a list of measured and predicted phases of these elements, in the same method. Most of those were relaxed by a learned potential and then loosely by DFT, which in a few left the potential's cell as it was.", "In our tests the cohesive energies of 22 transition metals missed by 0.4 eV per atom on average, and a compound carries its elements' errors in proportion.", "The states at the Fermi level are averaged over about 0.1 eV.", "The formation energy is relative to ω-Ti (lower in r²SCAN than its usual form), ferromagnetic fcc Ni and fcc Al.", "Our list of phases has no other structure of this formula, so none was compared."], "structure": {"cell": {"a": 6.713, "c": 3.016}, "sites": [["Ti", "3f", 0.4151, 0, 0], ["Ni", "2d", "1/3", "2/3", 0.5], ["Al", "3g", 0.7645, 0, 0.5]], "relaxed_in": "r²SCAN", "before_relaxation": {"source": "a calculated one from the Alexandria database", "space_group": "P-62m", "cell": {"a": 6.766, "c": 3.02}, "sites": [["Ti", "3f", 0.4127, 0, 0], ["Ni", "2d", "1/3", "2/3", 0.5], ["Al", "3g", 0.7643, 0, 0.5]]}}, "values": {"formation_energy_eV_per_atom": -0.485, "energy_above_hull_meV_per_atom": 59, "cohesive_energy_eV_per_atom": 4.75, "band_gap_eV": 0.0, "states_at_fermi_level_per_eV_per_atom": 0.73, "unenhanced_sommerfeld_coefficient_mJ_per_K2_per_mol_of_atoms": 1.71, "density_g_per_cm3": 4.82, "volume_Å3_per_atom": 14.71, "magnetic_order": "none", "dimensions_of_bonding": 3, "is_polar": false, "nearest_neighbours_Å": {"Ti–Ni": 2.52, "Ni–Al": 2.63}, "neighbours": {"Ti": "4 Ni at 2.52 Å, 6 Al (2 at 2.79 and 4 at 2.85 Å) and 2 Ti at 3.02 Å", "Ni": "6 Ti at 2.52 Å and 3 Al at 2.63 Å", "Al": "2 Ni at 2.63 Å, 4 Al (2 at 2.74 and 2 at 3.02 Å) and 6 Ti (2 at 2.79 and 4 at 2.85 Å)"}, "shortest_distances_of_other_pairs_Å": {"Ni–Ni": 3.02}, "lowest_mixture_of_other_formulas": [{"formula": "Ti4Ni3Al5", "space_group": "Amm2", "share_of_atoms": 0.6, "formation_energy_eV_per_atom": -0.569, "structure_is_from": "our own calculations"}, {"formula": "TiNiAl", "space_group": "P-62m", "share_of_atoms": 0.3, "formation_energy_eV_per_atom": -0.577, "structure_is_by_analogy": true}, {"formula": "Ti3Al", "space_group": "P6_3/mmc", "share_of_atoms": 0.1, "formation_energy_eV_per_atom": -0.296, "structure_is_from": "the Materials Project"}], "energy_above_that_mixture_meV_per_atom": 59}, "notes_on_the_results": {"notes": ["No lower state came from starting with parallel or opposed spins. The first, coarse run had moments, which died in the relaxation."]}, "run_times": {"relaxation_and_ground_state": ["The learned potential PET-OMat, first guess at the structure, which DFT may not use (8 atoms): 7 s on 4 vCPUs (AMD EPYC).", "r²SCAN single point, 9 runs: from 8 s (8 atoms, 324 k-points, light settings) to 55 s (8 atoms, 324 k-points, spin-polarised, light settings) on 4 vCPUs (AMD EPYC), summing to 3.0 min.", "r²SCAN single point, 3 runs (16 atoms, 216 k-points, spin-polarised, light settings): 11 to 18 s each on 16 vCPUs (AMD EPYC), summing to 47 s.", "r²SCAN relaxation, 2 runs (8 atoms, 432 k-points, spin-polarised, 5 steps): 13 to 15 s each on 16 vCPUs (AMD EPYC).", "r²SCAN single point with band energies (8 atoms, 468 k-points, bands at 176 k-points): 26 s on 4 vCPUs (AMD EPYC).", "Together these used 34 vCPU-minutes."]}}